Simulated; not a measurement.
{"formula": "Tl3CeY2S6", "space_group": "C2/m", "property": "electric field gradients and quadrupole couplings", "method": {"name": "r²SCAN+rVV10", "program": "dft", "known_error": "In our tests on 74 crystals, none a known magnet or with a U, 83 quadrupole couplings lay typically 10% from the measured ones, but small ones can be far off, and in four salts with nearly degenerate d orbitals Fe's Mössbauer splittings were mostly 1.6 to 3 times too large."}, "notes": ["The gradients are for atoms at rest. Vzz is the tensor's principal value of largest size. A coupling is the size of eQVzz/h, for the isotope's tabulated quadrupole moment Q (Stone, IAEA, INDC(NDS)-0833, 2021). A site's number counts its element's sites in the structure's order.", "Spin–orbit coupling is left out, which can move the gradients at and beside Tl and Ce. In our tests it moved some heavy elements' by next to nothing, and Bi's in Bi₂Se₃ by over half.", "We haven't compared a gradient at Tl1 and Tl2 with measurement, so the known error doesn't cover it.", "The gradients are those of the magnetic state, whose order, uneven filling of the orbitals or slight distortion can give a site a gradient or an asymmetry that the structure's symmetry forbids. Where it makes a site's atoms differ, the largest is given. An NQR line leaves out the hyperfine field of that order, which would split it.", "The remaining notes are on the crystal's structure and ground state.", "r²SCAN leaves the 4f electron of trivalent Ce at the Fermi level, which can make an insulator a metal. A partly filled 4f shell has several states in r²SCAN, and a calculation can end in one that is up to 0.1 eV per atom above the lowest.", "The ground state leaves out spin–orbit coupling, which may narrow or close its gap.", "r²SCAN+rVV10 can choose the wrong magnetic order, or give one to a crystal that really has none."], "caution": "Some of these results are doubtful; see the notes after them.", "values": {"sites": {"Tl1": {"Vzz_1e21_V_per_m2": -7.84, "asymmetry": 0.28}, "Tl2": {"Vzz_1e21_V_per_m2": -7.17, "asymmetry": 0.26}, "Ce": {"Vzz_1e21_V_per_m2": null}, "Y": {"Vzz_1e21_V_per_m2": 1.68, "asymmetry": 0.16}, "S1": {"Vzz_1e21_V_per_m2": 1.07, "asymmetry": 0.86, "Vzz_axis": "at 55° to its shortest bond (to Y)", "isotope": "33S", "quadrupole_coupling_size_MHz": 1.79, "highest_NQR_line_MHz": 0.999}, "S2": {"Vzz_1e21_V_per_m2": 1.22, "asymmetry": 0.69, "Vzz_axis": "at 54° to its shortest bond (to Y)", "isotope": "33S", "quadrupole_coupling_size_MHz": 2.04, "highest_NQR_line_MHz": 1.1}}}, "structure": {"cell": {"a": 7.038, "b": 12.184, "c": 7.791, "beta": 107.51}, "sites": [["Tl", "2a", 0, 0, 0], ["Tl", "4g", 0, 0.335, 0], ["Ce", "2d", 0, 0.5, 0.5], ["Y", "4h", 0, 0.1667, 0.5], ["S", "4i", 0.2234, 0, 0.7004], ["S", "8j", 0.2394, 0.3282, 0.703]], "relaxed_in": "r²SCAN+rVV10", "starting_structure": "a calculated one from the Alexandria database"}, "ground_state": {"method": "r²SCAN+rVV10", "program": "dft", "energy_above_hull_meV_per_atom": 3, "magnetic_order": "ferromagnetic", "kind_of_order_is_decided_in_this_method": false}, "notes_on_the_results": {"notes": ["In 10²¹ V/m², Vzz comes out as +4.81 (asymmetry 0.20) at Ce. That isn't given as a value, since the f shell may be partly filled, and this calculation can't be relied on for which of its orbitals are filled.", "Where the asymmetry is near 1, Vzz's sign and axis say little.", "The remaining notes are on the crystal's structure and ground state.", "The magnetic order is undecided, since the lowest states are too close to rank with confidence.", "Beside the open 4f shell of trivalent Ce, the gap in r²SCAN+rVV10 usually opens at the 4f levels, and one of this size was typically a third of HSE06's in our tests."]}, "run_times": {"this_property": ["r²SCAN+rVV10 single point with electric field gradients, 2 runs (12 atoms, 160 k-points, spin-polarised): 53 to 74 s each on 16 vCPUs (Intel Xeon).", "r²SCAN+rVV10 single point (12 atoms, 160 k-points, spin-polarised): 85 s on 16 vCPUs (Intel Xeon).", "Together these used 57 vCPU-minutes."]}}